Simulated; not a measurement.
{"formula": "Ti2NbZnN", "space_group": "P4/mmm", "property": "electric field gradients and quadrupole couplings", "method": {"name": "r²SCAN", "program": "dft", "known_error": "In our tests on 74 crystals, 83 quadrupole couplings of various elements lay typically 10% from the measured ones, and within 25% four times in five, though small ones can be far off."}, "notes": ["The gradients are for atoms at rest. Vzz is the tensor's principal value of largest size. A coupling is the size of eQVzz/h, for the isotope's tabulated quadrupole moment Q (Stone, IAEA, INDC(NDS)-0833, 2021)."], "caution": "Some of these results are doubtful; see the notes after them.", "structure": {"cell": {"a": 4.027, "c": 4.343}, "sites": [["Ti", "2e", 0, 0.5, 0.5], ["Nb", "1a", 0, 0, 0], ["Zn", "1c", 0.5, 0.5, 0], ["N", "1b", 0, 0, 0.5]], "relaxed_in": "r²SCAN", "starting_structure": "a calculated one from the Alexandria database"}, "values": {"sites": {"Ti": {"Vzz_1e21_V_per_m2": -9.26, "asymmetry": 0.51, "isotope": "49Ti", "quadrupole_coupling_size_MHz": 55.3, "highest_NQR_line_MHz": 11.5}, "Nb": {"Vzz_1e21_V_per_m2": -12.5, "asymmetry": 0.0, "Vzz_axis": "along c (towards a neighbouring N)", "isotope": "93Nb", "quadrupole_coupling_size_MHz": 96.9, "highest_NQR_line_MHz": 16.1}, "Zn": {"Vzz_1e21_V_per_m2": 1.52, "asymmetry": 0.0, "isotope": "67Zn", "quadrupole_coupling_size_MHz": 4.5, "highest_NQR_line_MHz": 1.35}, "N": {"Vzz_1e21_V_per_m2": 1.37, "asymmetry": 0.0, "isotope": "14N", "quadrupole_coupling_size_MHz": 0.678, "highest_NQR_line_MHz": 0.509}}}, "ground_state": {"method": "r²SCAN", "program": "dft", "energy_above_hull_meV_per_atom": 115, "magnetic_order": "none"}, "notes_on_the_results": {"notes": ["By Löwdin's projections, Nb's d orbitals hold 4.58 electrons, and dxy + dx²−y² − (dxz + dyz)/2 − dz² is +0.07, with z along the axis of Vzz. These counts move charge from anions to cations, so they compare only between sites with like neighbours, and to about 0.03 electron. A positive imbalance makes Vzz more positive, but uneven p orbitals, which aren't counted, often outweigh it.", "At Ti, Zn and N, a coarser mesh of k-points may change the gradient by up to a quarter, or by 0.04 × 10²¹ V/m² where it is small."]}, "run_times": {"this_property": ["r²SCAN single point with electric field gradients, 2 runs (5 atoms): 12 s (2,420 k-points) and 28 s (5,200 k-points) on 4 vCPUs.", "r²SCAN single point (5 atoms, 1,152 k-points): 10 s on 4 vCPUs (AMD EPYC).", "Together these used 3.3 vCPU-minutes."]}}